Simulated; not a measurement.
{"formula": "K8Co3O8", "space_group": "C2/m", "property": "band gap", "method": {"name": "HSE06, without phonons or spin–orbit coupling", "program": "dft", "known_error": "In our tests on 44 magnetic insulators of 3d metals, HSE06 missed the measured gap, mostly an edge of absorption, by 0.7 eV on average, and was usually too wide."}, "notes": ["The least direct gap is taken within one spin.", "Excitations within a partly filled d shell can absorb light far below this gap.", "Coordinates of k are in the reciprocal axes of the conventional cell.", "The remaining notes are on the crystal's structure and ground state.", "r²SCAN+U can choose the wrong magnetic order, or give one to a crystal that really has none."], "caution": "The crystal's structure or ground state is in some doubt; see the notes after the results.", "values": {"band_gap_eV": 3.09, "gap_type": "between opposite spins", "valence_top_at": "Γ", "conduction_bottom_at": "zone-boundary point k = (0.5, 0.5, −0.5)", "least_direct_gap_eV": 3.57, "least_direct_gap_at": "zone-boundary point k = (0.5, 0.5, −0.5)", "sizes_of_the_largest_moments_within_atomic_spheres_μB": {"Co": 2.72, "O": 0.34}}, "structure": {"cell": {"a": 19.334, "b": 5.403, "c": 7.825, "beta": 107.47}, "sites": [["K", "4i", 0.1034, 0, 0.4486], ["K", "4i", 0.1708, 0, 0.9656], ["K", "4i", 0.305, 0, 0.708], ["K", "4i", 0.4712, 0, 0.2617], ["Co", "2a", 0, 0, 0], ["Co", "4i", 0.3117, 0, 0.302], ["O", "4i", 0.0229, 0, 0.8047], ["O", "4i", 0.224, 0, 0.3278], ["O", "4i", 0.3221, 0, 0.0856], ["O", "4i", 0.3905, 0, 0.4913]], "relaxed_in": "r²SCAN+U (U = 2.3 eV on Co)", "starting_structure": "a calculated one from the Alexandria database"}, "ground_state": {"method": "r²SCAN+U", "program": "dft", "energy_above_hull_meV_per_atom": 21, "band_gap_eV": 2.01, "magnetic_order": "ferromagnetic", "kind_of_order_is_decided_in_this_method": false}, "notes_on_the_results": {"notes": ["The valence top is in the majority spin, and the conduction bottom in the other.", "The remaining notes are on the crystal's structure and ground state.", "The lowest calculated mixture of competing phases rests on the fitted energy of Co, with which that metal's compounds are usually off by 0.1 eV for each of its atoms, and seldom by over 0.3. Alloys and other metal-rich compounds of Co are left out in r²SCAN+U, and one of them might lower the mixture.", "The magnetic order is undecided, since the lowest states are too close to rank with confidence."]}, "run_times": {"this_property": ["HSE06 single point with band energies (19 atoms, 30 k-points, bands at 6 k-points, spin-polarised): 2.2 min on 16 vCPUs (Intel Xeon)."]}}